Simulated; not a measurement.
{"material": "amorphous Zr₀.₇Ti₀.₃O₁.₇₁N₀.₁₉ on 4H-SiC", "family": "amorphous insulators on GaN and silicon carbide", "design": {"channel": "4H-SiC", "host": "Zr", "guest": "Ti", "share": 0.3, "nitrogen": 0.1}, "what": "one periodic stack of amorphous Zr₀.₇Ti₀.₃O₁.₇₁N₀.₁₉ and 4H-SiC(0001), with two interfaces", "formula": "Ti10Zr23C120H24N8O66Si120", "method": "Quenched from the melt with the learned potential PET-MAD, and partly relaxed in r²SCAN with the channel's inner planes held. The barriers use this stack's line-up, HSE06 edges for the channel, and dielectric-dependent PBE0 edges for the vibrating glass. The channel is two mirrored halves, whose backs are capped with hydrogen and face each other across a gap.", "check_against_measurements": {"summary": "Barriers for holes were compared with 18 photoemission values from three groups, mostly of simple oxides on GaN. A change of insulator within one group's values was 0.63 eV off, against 1.03 eV for predicting no change, but among the metal oxides alone it was hardly better than predicting no change. Barriers for electrons failed the same check (1.6 eV off, no better than no change), and oxynitrides, the interface's own dipole and the other properties are unchecked.", "properties": {"barrier for holes": {"bar": "missed, with an error in a change of 0.63 eV, where 0.5 was allowed and predicting no change gives 1.03", "least_change_taken_as_resolved": "0.65 eV"}}, "failed": {"barrier for electrons": "an error in a change of 1.63 eV, against a bar of 0.50 and 1.60 for predicting no change"}}, "known_limit": "Against 12 measured cases on GaN and SiC, ten of this method's conduction edges were within about 0.8 eV, as often high as low. MgO's was about 3 eV too low, and that of an oxide of Al and Ti 1.5 eV too high. So a change in the barrier for electrons between insulators was no better than predicting none.", "caveats": ["By our own rule, a cell is partly crystallised if its cations' strongest Bragg peak is over half a perfect crystal's. Glassy ones have 0.15 to 0.4 of it, and some lie between.", "The hybrid's gaps of these glasses can miss those of real films by about 2 eV either way. Silica's is 9.9 eV against a measured 8.9 (Afanas'ev and Stesmans, 2000), and MgO's barriers on GaN are 2.3 eV for holes and 0.1 for electrons, against a measured 1.2 and 2.8 (Supardan and colleagues, 2019)."], "quench_ps": 13.8, "partly_crystallised": false, "strongest_bragg_peak_of_the_cations": 0.382, "barriers_ev": {"electrons": 0.151, "holes": 1.162}, "r2scan_gap_at_one_k_point_ev": 2.043, "largest_force_left_ev_angstrom": 0.06, "structure_from_learned_potential": {"lattice_angstrom": [[9.228, 5.328, 0.0], [-9.228, 5.328, 0.0], [0.0, 0.0, 43.533]], "sites_fractional": [["Si", 0.0023, 0.4981, 0.6297], ["Si", 0.1683, 0.8307, 0.6291], ["Si", 0.0008, 0.9977, 0.6301], ["Si", 0.1647, 0.3259, 0.6302], ["Si", 0.3328, 0.6631, 0.6288], ["Si", 0.3329, 0.1601, 0.6292], ["Si", 0.5014, 0.4965, 0.6295], ["Si", 0.6649, 0.8272, 0.6306], ["Si", 0.4999, 0.9963, 0.6302], ["Si", 0.6678, 0.3306, 0.6289], ["Si", 0.8341, 0.6636, 0.6295], ["Si", 0.8309, 0.1617, 0.6293], ["C", 0.1665, 0.6642, 0.6148], ["C", 0.3342, 0.9954, 0.6148], ["C", 0.1669, 0.1623, 0.6151], ["C", 0.333, 0.4951, 0.6159], ["C", 0.5009, 0.8308, 0.6156], ["C", 0.5, 0.3299, 0.6153], ["C", 0.6673, 0.6631, 0.6152], ["C", 0.8326, 0.9952, 0.6159], ["C", 0.6651, 0.1634, 0.6151], ["C", 0.8346, 0.4974, 0.6154], ["C", 0.0006, 0.8309, 0.6156], ["C", 0.9997, 0.33, 0.6158], ["Si", 0.1665, 0.6664, 0.5715], ["Si", 0.3335, 0.9991, 0.5716], ["Si", 0.1665, 0.1658, 0.5718], ["Si", 0.3332, 0.4989, 0.572], ["Si", 0.5003, 0.8333, 0.572], ["Si", 0.4999, 0.3328, 0.5717], ["Si", 0.6667, 0.6662, 0.5718], ["Si", 0.8331, 0.9989, 0.5721], ["Si", 0.666, 0.166, 0.5717], ["Si", 0.8336, 0.4996, 0.5717], ["Si", 0.0001, 0.8332, 0.5719], ["Si", 1.0, 0.3329, 0.572], ["C", 0.1667, 0.5, 0.5573], ["C", 0.3333, 0.8333, 0.5573], ["C", 0.1667, 1.0, 0.5573], ["C", 0.3333, 0.3333, 0.5573], ["C", 0.5, 0.6667, 0.5573], ["C", 0.5, 0.1667, 0.5573], ["C", 0.6667, 0.5, 0.5573], ["C", 0.8333, 0.8333, 0.5573], ["C", 0.6667, 1.0, 0.5573], ["C", 0.8333, 0.3333, 0.5573], ["C", 0.0, 0.6667, 0.5573], ["C", 0.0, 0.1667, 0.5573], ["Si", 0.1667, 0.5, 0.5138], ["Si", 0.3333, 0.8333, 0.5138], ["Si", 0.1667, 1.0, 0.5138], ["Si", 0.3333, 0.3333, 0.5138], ["Si", 0.5, 0.6667, 0.5138], ["Si", 0.5, 0.1667, 0.5138], ["Si", 0.6667, 0.5, 0.5138], ["Si", 0.8333, 0.8333, 0.5138], ["Si", 0.6667, 1.0, 0.5138], ["Si", 0.8333, 0.3333, 0.5138], ["Si", 0.0, 0.6667, 0.5138], ["Si", 0.0, 0.1667, 0.5138], ["C", 0.1667, 0.6667, 0.4993], ["C", 0.3333, 0.0, 0.4993], ["C", 0.1667, 0.1667, 0.4993], ["C", 0.3333, 0.5, 0.4993], ["C", 0.5, 0.8333, 0.4993], ["C", 0.5, 0.3333, 0.4993], ["C", 0.6667, 0.6667, 0.4993], ["C", 0.8333, 0.0, 0.4993], ["C", 0.6667, 0.1667, 0.4993], ["C", 0.8333, 0.5, 0.4993], ["C", 0.0, 0.8333, 0.4993], ["C", 0.0, 0.3333, 0.4993], ["Si", 0.1667, 0.6667, 0.456], ["Si", 0.3333, 0.0, 0.456], ["Si", 0.1667, 0.1667, 0.456], ["Si", 0.3333, 0.5, 0.456], ["Si", 0.5, 0.8333, 0.456], ["Si", 0.5, 0.3333, 0.456], ["Si", 0.6667, 0.6667, 0.456], ["Si", 0.8333, 0.0, 0.456], ["Si", 0.6667, 0.1667, 0.456], ["Si", 0.8333, 0.5, 0.456], ["Si", 0.0, 0.8333, 0.456], ["Si", 0.0, 0.3333, 0.456], ["C", 1.0, 0.5, 0.4417], ["C", 0.1667, 0.8333, 0.4417], ["C", 0.0, 0.0, 0.4417], ["C", 0.1667, 0.3333, 0.4417], ["C", 0.3333, 0.6667, 0.4417], ["C", 0.3333, 0.1667, 0.4417], ["C", 0.5, 0.5, 0.4417], ["C", 0.6667, 0.8333, 0.4417], ["C", 0.5, 1.0, 0.4417], ["C", 0.6667, 0.3333, 0.4417], ["C", 0.8333, 0.6667, 0.4417], ["C", 0.8333, 0.1667, 0.4417], ["Si", 1.0, 0.5, 0.3982], ["Si", 0.1667, 0.8333, 0.3982], ["Si", 0.0, 0.0, 0.3982], ["Si", 0.1667, 0.3333, 0.3982], ["Si", 0.3333, 0.6667, 0.3982], ["Si", 0.3333, 0.1667, 0.3982], ["Si", 0.5, 0.5, 0.3982], ["Si", 0.6667, 0.8333, 0.3982], ["Si", 0.5, 1.0, 0.3982], ["Si", 0.6667, 0.3333, 0.3982], ["Si", 0.8333, 0.6667, 0.3982], ["Si", 0.8333, 0.1667, 0.3982], ["C", 0.1667, 0.6667, 0.3837], ["C", 0.3333, 0.0, 0.3837], ["C", 0.1667, 0.1667, 0.3837], ["C", 0.3333, 0.5, 0.3837], ["C", 0.5, 0.8333, 0.3837], ["C", 0.5, 0.3333, 0.3837], ["C", 0.6667, 0.6667, 0.3837], ["C", 0.8333, 0.0, 0.3837], ["C", 0.6667, 0.1667, 0.3837], ["C", 0.8333, 0.5, 0.3837], ["C", 0.0, 0.8333, 0.3837], ["C", 0.0, 0.3333, 0.3837], ["H", 0.1667, 0.6667, 0.3591], ["H", 0.3333, 0.0, 0.3591], ["H", 0.1667, 0.1667, 0.3591], ["H", 0.3333, 0.5, 0.3591], ["H", 0.5, 0.8333, 0.3591], ["H", 0.5, 0.3333, 0.3591], ["H", 0.6667, 0.6667, 0.3591], ["H", 0.8333, 0.0, 0.3591], ["H", 0.6667, 0.1667, 0.3591], ["H", 0.8333, 0.5, 0.3591], ["H", 0.0, 0.8333, 0.3591], ["H", 0.0, 0.3333, 0.3591], ["Si", 0.9989, 0.5056, 0.9997], ["Si", 0.1652, 0.8369, 0.9991], ["Si", 0.0048, 0.0089, 0.0004], ["Si", 0.1654, 0.3368, 0.9994], ["Si", 0.3302, 0.6721, 0.9996], ["Si", 0.3312, 0.1728, 0.9973], ["Si", 0.5022, 0.5055, 0.9999], ["Si", 0.6627, 0.836, 0.0011], ["Si", 0.503, 0.0071, 0.9997], ["Si", 0.666, 0.338, 0.9996], ["Si", 0.8338, 0.6844, 0.9965], ["Si", 0.834, 0.1733, 0.0014], ["C", 0.1654, 0.6708, 0.0147], ["C", 0.3339, 0.0056, 0.0124], ["C", 0.1684, 0.1729, 0.0146], ["C", 0.333, 0.5049, 0.013], ["C", 0.4977, 0.8378, 0.0145], ["C", 0.4987, 0.3361, 0.0138], ["C", 0.6663, 0.672, 0.0145], ["C", 0.8335, 0.0036, 0.0139], ["C", 0.6671, 0.1725, 0.015], ["C", 0.8318, 0.5095, 0.012], ["C", 0.0014, 0.8405, 0.014], ["C", 0.0007, 0.339, 0.0144], ["Si", 0.1665, 0.6674, 0.0577], ["Si", 0.3334, 0.0013, 0.0569], ["Si", 0.1674, 0.1676, 0.0577], ["Si", 0.3331, 0.5007, 0.0573], ["Si", 0.4992, 0.8339, 0.0579], ["Si", 0.4995, 0.3333, 0.0574], ["Si", 0.667, 0.6673, 0.0577], ["Si", 0.8336, 0.0004, 0.0578], ["Si", 0.6665, 0.1678, 0.0581], ["Si", 0.8329, 0.5024, 0.0567], ["Si", 0.0001, 0.8341, 0.0574], ["Si", 0.0004, 0.3345, 0.0578], ["C", 0.1667, 0.5, 0.0722], ["C", 0.3333, 0.8333, 0.0722], ["C", 0.1667, 1.0, 0.0722], ["C", 0.3333, 0.3333, 0.0722], ["C", 0.5, 0.6667, 0.0722], ["C", 0.5, 0.1667, 0.0722], ["C", 0.6667, 0.5, 0.0722], ["C", 0.8333, 0.8333, 0.0722], ["C", 0.6667, 1.0, 0.0722], ["C", 0.8333, 0.3333, 0.0722], ["C", 0.0, 0.6667, 0.0722], ["C", 0.0, 0.1667, 0.0722], ["Si", 0.1667, 0.5, 0.1157], ["Si", 0.3333, 0.8333, 0.1157], ["Si", 0.1667, 1.0, 0.1157], ["Si", 0.3333, 0.3333, 0.1157], ["Si", 0.5, 0.6667, 0.1157], ["Si", 0.5, 0.1667, 0.1157], ["Si", 0.6667, 0.5, 0.1157], ["Si", 0.8333, 0.8333, 0.1157], ["Si", 0.6667, 1.0, 0.1157], ["Si", 0.8333, 0.3333, 0.1157], ["Si", 0.0, 0.6667, 0.1157], ["Si", 0.0, 0.1667, 0.1157], ["C", 0.1667, 0.6667, 0.1302], ["C", 0.3333, 0.0, 0.1302], ["C", 0.1667, 0.1667, 0.1302], ["C", 0.3333, 0.5, 0.1302], ["C", 0.5, 0.8333, 0.1302], ["C", 0.5, 0.3333, 0.1302], ["C", 0.6667, 0.6667, 0.1302], ["C", 0.8333, 0.0, 0.1302], ["C", 0.6667, 0.1667, 0.1302], ["C", 0.8333, 0.5, 0.1302], ["C", 0.0, 0.8333, 0.1302], ["C", 0.0, 0.3333, 0.1302], ["Si", 0.1667, 0.6667, 0.1735], ["Si", 0.3333, 0.0, 0.1735], ["Si", 0.1667, 0.1667, 0.1735], ["Si", 0.3333, 0.5, 0.1735], ["Si", 0.5, 0.8333, 0.1735], ["Si", 0.5, 0.3333, 0.1735], ["Si", 0.6667, 0.6667, 0.1735], ["Si", 0.8333, 0.0, 0.1735], ["Si", 0.6667, 0.1667, 0.1735], ["Si", 0.8333, 0.5, 0.1735], ["Si", 0.0, 0.8333, 0.1735], ["Si", 0.0, 0.3333, 0.1735], ["C", 1.0, 0.5, 0.1879], ["C", 0.1667, 0.8333, 0.1879], ["C", 0.0, 0.0, 0.1879], ["C", 0.1667, 0.3333, 0.1879], ["C", 0.3333, 0.6667, 0.1879], ["C", 0.3333, 0.1667, 0.1879], ["C", 0.5, 0.5, 0.1879], ["C", 0.6667, 0.8333, 0.1879], ["C", 0.5, 1.0, 0.1879], ["C", 0.6667, 0.3333, 0.1879], ["C", 0.8333, 0.6667, 0.1879], ["C", 0.8333, 0.1667, 0.1879], ["Si", 1.0, 0.5, 0.2314], ["Si", 0.1667, 0.8333, 0.2314], ["Si", 0.0, 0.0, 0.2314], ["Si", 0.1667, 0.3333, 0.2314], ["Si", 0.3333, 0.6667, 0.2314], ["Si", 0.3333, 0.1667, 0.2314], ["Si", 0.5, 0.5, 0.2314], ["Si", 0.6667, 0.8333, 0.2314], ["Si", 0.5, 1.0, 0.2314], ["Si", 0.6667, 0.3333, 0.2314], ["Si", 0.8333, 0.6667, 0.2314], ["Si", 0.8333, 0.1667, 0.2314], ["C", 0.1667, 0.6667, 0.2458], ["C", 0.3333, 0.0, 0.2458], ["C", 0.1667, 0.1667, 0.2458], ["C", 0.3333, 0.5, 0.2458], ["C", 0.5, 0.8333, 0.2458], ["C", 0.5, 0.3333, 0.2458], ["C", 0.6667, 0.6667, 0.2458], ["C", 0.8333, 0.0, 0.2458], ["C", 0.6667, 0.1667, 0.2458], ["C", 0.8333, 0.5, 0.2458], ["C", 0.0, 0.8333, 0.2458], ["C", 0.0, 0.3333, 0.2458], ["H", 0.1667, 0.6667, 0.2704], ["H", 0.3333, 0.0, 0.2704], ["H", 0.1667, 0.1667, 0.2704], ["H", 0.3333, 0.5, 0.2704], ["H", 0.5, 0.8333, 0.2704], ["H", 0.5, 0.3333, 0.2704], ["H", 0.6667, 0.6667, 0.2704], ["H", 0.8333, 0.0, 0.2704], ["H", 0.6667, 0.1667, 0.2704], ["H", 0.8333, 0.5, 0.2704], ["H", 0.0, 0.8333, 0.2704], ["H", 0.0, 0.3333, 0.2704], ["O", 0.9844, 0.1077, 0.9044], ["O", 0.0147, 0.6591, 0.7156], ["O", 0.5164, 0.5058, 0.9626], ["N", 0.6708, 0.1295, 0.8543], ["O", 0.6818, 0.6896, 0.7709], ["O", 0.9839, 0.8313, 0.8436], ["O", 0.3284, 0.6862, 0.9616], ["Zr", 0.0236, 0.7758, 0.8003], ["Ti", 0.1095, 0.1217, 0.7903], ["O", 0.6743, 0.3381, 0.6674], ["Zr", 0.3467, 0.0218, 0.8858], ["O", 0.9117, 0.1103, 0.7223], ["Zr", 0.4269, 0.1332, 0.8111], ["O", 0.013, 0.0272, 0.962], ["O", 0.9914, 0.9271, 0.7766], ["N", 0.6648, 0.4901, 0.721], ["O", 0.1392, 0.2532, 0.7552], ["N", 0.8254, 0.304, 0.7244], ["O", 0.6283, 0.9397, 0.7374], ["O", 0.8401, 0.6654, 0.6676], ["O", 0.154, 0.504, 0.9053], ["Zr", 0.6784, 0.4969, 0.7702], ["O", 0.1398, 0.4467, 0.7228], ["Zr", 0.529, 0.6454, 0.8096], ["N", 0.3197, 0.1871, 0.9574], ["O", 0.504, 0.6877, 0.9044], ["O", 0.669, 0.8863, 0.7992], ["Zr", 0.1308, 0.6657, 0.9332], ["Zr", 0.792, 0.9108, 0.7604], ["O", 0.8177, 0.812, 0.7195], ["Zr", 0.1947, 0.6314, 0.7008], ["N", 0.6908, 0.0082, 0.9146], ["O", 0.1709, 0.0301, 0.8915], ["O", 0.827, 0.1795, 0.9638], ["O", 0.0026, 0.6503, 0.8969], ["O", 0.1523, 0.3027, 0.6674], ["O", 0.0048, 0.5121, 0.9624], ["Zr", 0.8047, 0.6511, 0.8698], ["O", 0.652, 0.8057, 0.668], ["Ti", 0.9446, 0.4481, 0.8035], ["Ti", 0.0115, 0.0035, 0.8655], ["N", 0.3409, 0.1485, 0.6684], ["O", 0.8132, 0.1496, 0.6662], ["O", 0.4066, 0.5098, 0.843], ["O", 0.4288, 0.4748, 0.7772], ["O", 0.0782, 0.6384, 0.8263], ["O", 0.6449, 0.4751, 0.8962], ["O", 0.2815, 0.1373, 0.7835], ["Zr", 0.4953, 0.3166, 0.6969], ["O", 0.5142, 0.4952, 0.6678], ["O", 0.4485, 0.2075, 0.8555], ["Zr", 0.3448, 0.5226, 0.8842], ["O", 0.5796, 0.3287, 0.7983], ["O", 0.2366, 0.8551, 0.7881], ["O", 0.1648, 0.0063, 0.7152], ["Zr", 0.8381, 0.4706, 0.7006], ["O", 0.853, 0.8313, 0.8944], ["Ti", 0.3079, 0.4499, 0.7462], ["Zr", 0.8377, 0.9041, 0.9347], ["O", 0.3155, 0.8308, 0.722], ["O", 0.5282, 0.1811, 0.9107], ["O", 0.1168, 0.1201, 0.8321], ["O", 0.4323, 0.6245, 0.724], ["Zr", 0.0394, 0.5159, 0.8689], ["O", 0.969, 0.3478, 0.8391], ["O", 0.8356, 0.7314, 0.9603], ["Zr", 0.7465, 0.0936, 0.8147], ["O", 0.8128, 0.2747, 0.7851], ["O", 0.1552, 0.8235, 0.9619], ["O", 0.4971, 0.9965, 0.6685], ["N", 0.8867, 0.5792, 0.7824], ["O", 0.4991, 0.1378, 0.7165], ["Zr", 0.5071, 0.3612, 0.9332], ["O", 0.8547, 0.0329, 0.85], ["O", 0.0062, 0.9956, 0.6682], ["O", 0.3306, 0.8475, 0.9101], ["Ti", 0.2831, 0.7556, 0.8251], ["O", 0.1732, 0.8337, 0.6677], ["Zr", 0.117, 0.1758, 0.7037], ["Ti", 0.6934, 0.1731, 0.9372], ["O", 0.6552, 0.3217, 0.9613], ["O", 0.5251, 0.0141, 0.9618], ["Ti", 0.8096, 0.1229, 0.8824], ["O", 0.8269, 0.4809, 0.8513], ["Zr", 0.429, 0.8706, 0.7636], ["Zr", 0.7033, 0.1065, 0.7049], ["O", 0.1563, 0.3228, 0.9617], ["O", 0.0781, 0.4491, 0.7782], ["Ti", 0.9601, 0.2843, 0.7537], ["O", 0.6945, 0.6538, 0.8349], ["O", 0.912, 0.114, 0.7828], ["O", 0.3238, 0.3415, 0.9089], ["O", 0.0072, 0.5074, 0.6676], ["Ti", 0.3413, 0.0006, 0.6936], ["Zr", 0.9939, 0.8268, 0.6983], ["Zr", 0.6579, 0.3033, 0.8714], ["O", 0.3214, 0.6566, 0.6659], ["Ti", 0.1743, 0.2003, 0.9353], ["O", 0.3419, 0.9369, 0.8437], ["Zr", 0.6146, 0.6624, 0.702], ["Zr", 0.4929, 0.8316, 0.9315], ["N", 0.3825, 0.7155, 0.795], ["O", 0.6537, 0.836, 0.963], ["O", 0.3351, 0.3332, 0.7177], ["O", 0.267, 0.6424, 0.8583], ["O", 0.5382, 0.0456, 0.7908], ["O", 0.8162, 0.2928, 0.9026]]}, "structure_after_r2scan": {"lattice_angstrom": [[9.228, 5.328, 0.0], [-9.228, 5.328, 0.0], [0.0, 0.0, 43.533]], "sites_fractional": [["Si", 0.0026, 0.4976, 0.6297], ["Si", 0.1678, 0.8294, 0.6293], ["Si", 0.0003, 0.9959, 0.6292], ["Si", 0.1649, 0.3272, 0.6295], ["Si", 0.333, 0.6625, 0.6294], ["Si", 0.3311, 0.1607, 0.6301], ["Si", 0.5009, 0.4964, 0.6297], ["Si", 0.6655, 0.8293, 0.6304], ["Si", 0.4971, 0.9958, 0.6298], ["Si", 0.6676, 0.3301, 0.6292], ["Si", 0.8325, 0.663, 0.6296], ["Si", 0.8317, 0.1626, 0.6287], ["C", 0.1671, 0.6637, 0.6149], ["C", 0.3321, 0.9961, 0.6148], ["C", 0.166, 0.1624, 0.6148], ["C", 0.3334, 0.4956, 0.6158], ["C", 0.5001, 0.8306, 0.6157], ["C", 0.4998, 0.3296, 0.6157], ["C", 0.6665, 0.6637, 0.6154], ["C", 0.8329, 0.9958, 0.6156], ["C", 0.6648, 0.163, 0.6152], ["C", 0.8345, 0.4974, 0.6157], ["C", 0.9999, 0.8291, 0.6154], ["C", 0.9997, 0.3306, 0.6153], ["Si", 0.1667, 0.6662, 0.5717], ["Si", 0.3329, 0.9993, 0.5717], ["Si", 0.1666, 0.1658, 0.5717], ["Si", 0.3334, 0.4991, 0.572], ["Si", 0.5001, 0.833, 0.572], ["Si", 0.4997, 0.3325, 0.572], ["Si", 0.6665, 0.6662, 0.5719], ["Si", 0.8332, 0.999, 0.5719], ["Si", 0.6658, 0.1659, 0.5718], ["Si", 0.8336, 0.4996, 0.5719], ["Si", 0.0, 0.8326, 0.5718], ["Si", 0.0001, 0.3331, 0.5718], ["C", 0.1667, 0.5, 0.5573], ["C", 0.3333, 0.8333, 0.5573], ["C", 0.1667, 1.0, 0.5573], ["C", 0.3333, 0.3333, 0.5573], ["C", 0.5, 0.6667, 0.5573], ["C", 0.5, 0.1667, 0.5573], ["C", 0.6667, 0.5, 0.5573], ["C", 0.8333, 0.8333, 0.5573], ["C", 0.6667, 1.0, 0.5573], ["C", 0.8333, 0.3333, 0.5573], ["C", 0.0, 0.6667, 0.5573], ["C", 0.0, 0.1667, 0.5573], ["Si", 0.1667, 0.5, 0.5138], ["Si", 0.3333, 0.8333, 0.5138], ["Si", 0.1667, 1.0, 0.5138], ["Si", 0.3333, 0.3333, 0.5138], ["Si", 0.5, 0.6667, 0.5138], ["Si", 0.5, 0.1667, 0.5138], ["Si", 0.6667, 0.5, 0.5138], ["Si", 0.8333, 0.8333, 0.5138], ["Si", 0.6667, 1.0, 0.5138], ["Si", 0.8333, 0.3333, 0.5138], ["Si", 0.0, 0.6667, 0.5138], ["Si", 0.0, 0.1667, 0.5138], ["C", 0.1667, 0.6667, 0.4993], ["C", 0.3333, 0.0, 0.4993], ["C", 0.1667, 0.1667, 0.4993], ["C", 0.3333, 0.5, 0.4993], ["C", 0.5, 0.8333, 0.4993], ["C", 0.5, 0.3333, 0.4993], ["C", 0.6667, 0.6667, 0.4993], ["C", 0.8333, 0.0, 0.4993], ["C", 0.6667, 0.1667, 0.4993], ["C", 0.8333, 0.5, 0.4993], ["C", 0.0, 0.8333, 0.4993], ["C", 0.0, 0.3333, 0.4993], ["Si", 0.1667, 0.6667, 0.456], ["Si", 0.3333, 0.0, 0.456], ["Si", 0.1667, 0.1667, 0.456], ["Si", 0.3333, 0.5, 0.456], ["Si", 0.5, 0.8333, 0.456], ["Si", 0.5, 0.3333, 0.456], ["Si", 0.6667, 0.6667, 0.456], ["Si", 0.8333, 0.0, 0.456], ["Si", 0.6667, 0.1667, 0.456], ["Si", 0.8333, 0.5, 0.456], ["Si", 0.0, 0.8333, 0.456], ["Si", 0.0, 0.3333, 0.456], ["C", 1.0, 0.5, 0.4417], ["C", 0.1667, 0.8333, 0.4417], ["C", 0.0, 0.0, 0.4417], ["C", 0.1667, 0.3333, 0.4417], ["C", 0.3333, 0.6667, 0.4417], ["C", 0.3333, 0.1667, 0.4417], ["C", 0.5, 0.5, 0.4417], ["C", 0.6667, 0.8333, 0.4417], ["C", 0.5, 1.0, 0.4417], ["C", 0.6667, 0.3333, 0.4417], ["C", 0.8333, 0.6667, 0.4417], ["C", 0.8333, 0.1667, 0.4417], ["Si", 1.0, 0.5, 0.3982], ["Si", 0.1667, 0.8333, 0.3982], ["Si", 0.0, 0.0, 0.3982], ["Si", 0.1667, 0.3333, 0.3982], ["Si", 0.3333, 0.6667, 0.3982], ["Si", 0.3333, 0.1667, 0.3982], ["Si", 0.5, 0.5, 0.3982], ["Si", 0.6667, 0.8333, 0.3982], ["Si", 0.5, 1.0, 0.3982], ["Si", 0.6667, 0.3333, 0.3982], ["Si", 0.8333, 0.6667, 0.3982], ["Si", 0.8333, 0.1667, 0.3982], ["C", 0.1667, 0.6667, 0.3837], ["C", 0.3333, 0.0, 0.3837], ["C", 0.1667, 0.1667, 0.3837], ["C", 0.3333, 0.5, 0.3837], ["C", 0.5, 0.8333, 0.3837], ["C", 0.5, 0.3333, 0.3837], ["C", 0.6667, 0.6667, 0.3837], ["C", 0.8333, 0.0, 0.3837], ["C", 0.6667, 0.1667, 0.3837], ["C", 0.8333, 0.5, 0.3837], ["C", 0.0, 0.8333, 0.3837], ["C", 0.0, 0.3333, 0.3837], ["H", 0.1667, 0.6667, 0.3591], ["H", 0.3333, 0.0, 0.3591], ["H", 0.1667, 0.1667, 0.3591], ["H", 0.3333, 0.5, 0.3591], ["H", 0.5, 0.8333, 0.3591], ["H", 0.5, 0.3333, 0.3591], ["H", 0.6667, 0.6667, 0.3591], ["H", 0.8333, 0.0, 0.3591], ["H", 0.6667, 0.1667, 0.3591], ["H", 0.8333, 0.5, 0.3591], ["H", 0.0, 0.8333, 0.3591], ["H", 0.0, 0.3333, 0.3591], ["Si", 0.9992, 0.5033, 0.9999], ["Si", 0.1651, 0.8342, 0.9992], ["Si", 0.0047, 0.0067, 0.0011], ["Si", 0.1652, 0.3348, 0.9997], ["Si", 0.3306, 0.6698, 0.0], ["Si", 0.3313, 0.1707, 0.9979], ["Si", 0.5029, 0.5036, 0.0001], ["Si", 0.663, 0.8339, 0.0015], ["Si", 0.5027, 0.0044, 0.9999], ["Si", 0.6661, 0.3355, 0.0], ["Si", 0.8342, 0.6815, 0.9973], ["Si", 0.8338, 0.1715, 0.0017], ["C", 0.1656, 0.6687, 0.0149], ["C", 0.3337, 0.0033, 0.0125], ["C", 0.1682, 0.1712, 0.015], ["C", 0.3336, 0.5029, 0.0131], ["C", 0.4979, 0.8358, 0.0147], ["C", 0.4994, 0.3347, 0.0141], ["C", 0.6664, 0.6701, 0.0148], ["C", 0.8335, 0.0021, 0.0141], ["C", 0.6668, 0.1702, 0.0152], ["C", 0.8321, 0.5072, 0.0122], ["C", 0.0021, 0.8387, 0.0142], ["C", 0.0007, 0.3372, 0.0146], ["Si", 0.1665, 0.667, 0.0578], ["Si", 0.3333, 0.0007, 0.0569], ["Si", 0.1673, 0.1673, 0.0579], ["Si", 0.3332, 0.5003, 0.0573], ["Si", 0.4992, 0.8335, 0.0579], ["Si", 0.4995, 0.3329, 0.0575], ["Si", 0.6669, 0.6669, 0.0578], ["Si", 0.8335, 0.0001, 0.0579], ["Si", 0.6663, 0.1672, 0.0581], ["Si", 0.8329, 0.5019, 0.0568], ["Si", 0.0002, 0.8338, 0.0575], ["Si", 0.0004, 0.3341, 0.0579], ["C", 0.1667, 0.5, 0.0722], ["C", 0.3333, 0.8333, 0.0722], ["C", 0.1667, 1.0, 0.0722], ["C", 0.3333, 0.3333, 0.0722], ["C", 0.5, 0.6667, 0.0722], ["C", 0.5, 0.1667, 0.0722], ["C", 0.6667, 0.5, 0.0722], ["C", 0.8333, 0.8333, 0.0722], ["C", 0.6667, 1.0, 0.0722], ["C", 0.8333, 0.3333, 0.0722], ["C", 0.0, 0.6667, 0.0722], ["C", 0.0, 0.1667, 0.0722], ["Si", 0.1667, 0.5, 0.1157], ["Si", 0.3333, 0.8333, 0.1157], ["Si", 0.1667, 1.0, 0.1157], ["Si", 0.3333, 0.3333, 0.1157], ["Si", 0.5, 0.6667, 0.1157], ["Si", 0.5, 0.1667, 0.1157], ["Si", 0.6667, 0.5, 0.1157], ["Si", 0.8333, 0.8333, 0.1157], ["Si", 0.6667, 1.0, 0.1157], ["Si", 0.8333, 0.3333, 0.1157], ["Si", 0.0, 0.6667, 0.1157], ["Si", 0.0, 0.1667, 0.1157], ["C", 0.1667, 0.6667, 0.1302], ["C", 0.3333, 0.0, 0.1302], ["C", 0.1667, 0.1667, 0.1302], ["C", 0.3333, 0.5, 0.1302], ["C", 0.5, 0.8333, 0.1302], ["C", 0.5, 0.3333, 0.1302], ["C", 0.6667, 0.6667, 0.1302], ["C", 0.8333, 0.0, 0.1302], ["C", 0.6667, 0.1667, 0.1302], ["C", 0.8333, 0.5, 0.1302], ["C", 0.0, 0.8333, 0.1302], ["C", 0.0, 0.3333, 0.1302], ["Si", 0.1667, 0.6667, 0.1735], ["Si", 0.3333, 0.0, 0.1735], ["Si", 0.1667, 0.1667, 0.1735], ["Si", 0.3333, 0.5, 0.1735], ["Si", 0.5, 0.8333, 0.1735], ["Si", 0.5, 0.3333, 0.1735], ["Si", 0.6667, 0.6667, 0.1735], ["Si", 0.8333, 0.0, 0.1735], ["Si", 0.6667, 0.1667, 0.1735], ["Si", 0.8333, 0.5, 0.1735], ["Si", 0.0, 0.8333, 0.1735], ["Si", 0.0, 0.3333, 0.1735], ["C", 1.0, 0.5, 0.1879], ["C", 0.1667, 0.8333, 0.1879], ["C", 0.0, 0.0, 0.1879], ["C", 0.1667, 0.3333, 0.1879], ["C", 0.3333, 0.6667, 0.1879], ["C", 0.3333, 0.1667, 0.1879], ["C", 0.5, 0.5, 0.1879], ["C", 0.6667, 0.8333, 0.1879], ["C", 0.5, 1.0, 0.1879], ["C", 0.6667, 0.3333, 0.1879], ["C", 0.8333, 0.6667, 0.1879], ["C", 0.8333, 0.1667, 0.1879], ["Si", 1.0, 0.5, 0.2314], ["Si", 0.1667, 0.8333, 0.2314], ["Si", 0.0, 0.0, 0.2314], ["Si", 0.1667, 0.3333, 0.2314], ["Si", 0.3333, 0.6667, 0.2314], ["Si", 0.3333, 0.1667, 0.2314], ["Si", 0.5, 0.5, 0.2314], ["Si", 0.6667, 0.8333, 0.2314], ["Si", 0.5, 1.0, 0.2314], ["Si", 0.6667, 0.3333, 0.2314], ["Si", 0.8333, 0.6667, 0.2314], ["Si", 0.8333, 0.1667, 0.2314], ["C", 0.1667, 0.6667, 0.2458], ["C", 0.3333, 0.0, 0.2458], ["C", 0.1667, 0.1667, 0.2458], ["C", 0.3333, 0.5, 0.2458], ["C", 0.5, 0.8333, 0.2458], ["C", 0.5, 0.3333, 0.2458], ["C", 0.6667, 0.6667, 0.2458], ["C", 0.8333, 0.0, 0.2458], ["C", 0.6667, 0.1667, 0.2458], ["C", 0.8333, 0.5, 0.2458], ["C", 0.0, 0.8333, 0.2458], ["C", 0.0, 0.3333, 0.2458], ["H", 0.1667, 0.6667, 0.2704], ["H", 0.3333, 0.0, 0.2704], ["H", 0.1667, 0.1667, 0.2704], ["H", 0.3333, 0.5, 0.2704], ["H", 0.5, 0.8333, 0.2704], ["H", 0.5, 0.3333, 0.2704], ["H", 0.6667, 0.6667, 0.2704], ["H", 0.8333, 0.0, 0.2704], ["H", 0.6667, 0.1667, 0.2704], ["H", 0.8333, 0.5, 0.2704], ["H", 0.0, 0.8333, 0.2704], ["H", 0.0, 0.3333, 0.2704], ["O", 0.9851, 0.1033, 0.9053], ["O", 0.0127, 0.65, 0.7161], ["O", 0.5187, 0.5022, 0.9628], ["N", 0.6688, 0.1213, 0.855], ["O", 0.705, 0.6923, 0.7744], ["O", 0.9954, 0.8349, 0.8453], ["O", 0.329, 0.6825, 0.9619], ["Zr", 0.032, 0.7779, 0.8018], ["Ti", 0.123, 0.1345, 0.7946], ["O", 0.6733, 0.337, 0.6677], ["Zr", 0.3447, 0.0114, 0.8861], ["O", 0.9549, 0.112, 0.723], ["Zr", 0.4355, 0.1234, 0.8118], ["O", 0.014, 0.0243, 0.9626], ["O", 0.0065, 0.9347, 0.7798], ["N", 0.6708, 0.4846, 0.7214], ["O", 0.1706, 0.3033, 0.7702], ["N", 0.8518, 0.307, 0.7267], ["O", 0.6508, 0.9419, 0.7395], ["O", 0.8341, 0.6643, 0.6679], ["O", 0.1601, 0.5011, 0.9059], ["Zr", 0.6696, 0.4849, 0.7706], ["O", 0.1709, 0.4719, 0.7291], ["Zr", 0.5484, 0.6486, 0.8113], ["N", 0.321, 0.1848, 0.9582], ["O", 0.5051, 0.6808, 0.9051], ["O", 0.6831, 0.8852, 0.8014], ["Zr", 0.1323, 0.6594, 0.9337], ["Zr", 0.8086, 0.9053, 0.7635], ["O", 0.8261, 0.8098, 0.7206], ["Zr", 0.195, 0.6293, 0.701], ["N", 0.6906, 0.0033, 0.915], ["O", 0.1728, 0.0249, 0.8939], ["O", 0.8268, 0.1777, 0.9642], ["O", 0.002, 0.6384, 0.897], ["O", 0.1566, 0.309, 0.6668], ["O", 0.0051, 0.5079, 0.9627], ["Zr", 0.8163, 0.647, 0.8722], ["O", 0.6613, 0.8178, 0.6681], ["Ti", 0.9098, 0.4451, 0.808], ["Ti", 0.0148, 0.001, 0.8675], ["N", 0.3281, 0.1535, 0.6698], ["O", 0.8229, 0.1577, 0.6657], ["O", 0.4228, 0.5087, 0.8439], ["O", 0.462, 0.4769, 0.7784], ["O", 0.0752, 0.6361, 0.8286], ["O", 0.6521, 0.4695, 0.897], ["O", 0.2884, 0.1341, 0.7866], ["Zr", 0.4973, 0.3158, 0.6969], ["O", 0.5137, 0.4956, 0.668], ["O", 0.4455, 0.1945, 0.8561], ["Zr", 0.3499, 0.5161, 0.8841], ["O", 0.5958, 0.3214, 0.8012], ["O", 0.2411, 0.8415, 0.7879], ["O", 0.1676, 0.992, 0.7154], ["Zr", 0.8394, 0.4576, 0.7013], ["O", 0.8577, 0.8261, 0.8958], ["Ti", 0.3307, 0.455, 0.7483], ["Zr", 0.8397, 0.8979, 0.936], ["O", 0.3238, 0.8279, 0.7215], ["O", 0.525, 0.1729, 0.9111], ["O", 0.1261, 0.1285, 0.8359], ["O", 0.4638, 0.6288, 0.7263], ["Zr", 0.0437, 0.5044, 0.8691], ["O", 0.9622, 0.3306, 0.842], ["O", 0.8367, 0.7278, 0.961], ["Zr", 0.7584, 0.0926, 0.8165], ["O", 0.8155, 0.2722, 0.7872], ["O", 0.1551, 0.8181, 0.962], ["O", 0.483, 0.9937, 0.6674], ["N", 0.8791, 0.5801, 0.7856], ["O", 0.4825, 0.1388, 0.7183], ["Zr", 0.5091, 0.3567, 0.9338], ["O", 0.8573, 0.0269, 0.8518], ["O", 0.0078, 0.9899, 0.6673], ["O", 0.3303, 0.8385, 0.9102], ["Ti", 0.2823, 0.7424, 0.8239], ["O", 0.1699, 0.8271, 0.6678], ["Zr", 0.1429, 0.1662, 0.6977], ["Ti", 0.6909, 0.167, 0.9378], ["O", 0.6543, 0.317, 0.9618], ["O", 0.5242, 0.0086, 0.962], ["Ti", 0.8119, 0.1195, 0.8837], ["O", 0.8269, 0.4701, 0.8507], ["Zr", 0.4431, 0.8639, 0.7634], ["Zr", 0.7737, 0.1078, 0.7087], ["O", 0.156, 0.3193, 0.962], ["O", 0.0652, 0.4723, 0.7832], ["Ti", 0.9896, 0.3129, 0.7612], ["O", 0.7073, 0.6562, 0.838], ["O", 0.9259, 0.1192, 0.7839], ["O", 0.3266, 0.3365, 0.9095], ["O", 0.0091, 0.5041, 0.6678], ["Ti", 0.3475, 0.9954, 0.6951], ["Zr", 0.9964, 0.818, 0.698], ["Zr", 0.6548, 0.2942, 0.8717], ["O", 0.3245, 0.6539, 0.6667], ["Ti", 0.1768, 0.1973, 0.936], ["O", 0.3416, 0.9226, 0.8439], ["Zr", 0.6301, 0.6678, 0.7002], ["Zr", 0.4937, 0.8256, 0.9319], ["N", 0.393, 0.7081, 0.7949], ["O", 0.6548, 0.8329, 0.9635], ["O", 0.3312, 0.3208, 0.7207], ["O", 0.2654, 0.6235, 0.8565], ["O", 0.5454, 0.0356, 0.791], ["O", 0.8117, 0.2854, 0.9035]]}, "definitions": "The barrier for holes is the channel's valence edge less the insulator's, and that for electrons is the insulator's conduction edge less the channel's. By our own rule, the glass's valence edge passes over one filled level for every 20 anions, which in oxides usually puts it 0.2 to 0.7 eV under the highest, and with nitrogen can put it further. Its conduction edge passes over up to as many empty levels that are spread over fewer than ten atoms.", "run_times": ["r²SCAN and HSE06 on the channel's crystal (8 atoms): 8 s on 16 vCPUs (Intel Xeon).", "melt, quench and vibrations of the glass with PET-MAD, 6 runs (99 atoms): 1,753 to 3,005 s each on 4 vCPUs (AMD EPYC).", "r²SCAN relaxation of the glass in the DFT code, 6 runs (99 atoms): 328 to 1,678 s each on 16 vCPUs (Intel Xeon).", "levels of the glass in the DFT code, once with HSE06 and twice with dielectric-dependent PBE0, 6 runs (99 atoms): 212 to 726 s each on 16 vCPUs (AMD EPYC, Intel Xeon).", "melt and quench of the insulator on the channel with PET-MAD, 10 runs (275 atoms): 1,166 to 2,054 s each on 16 vCPUs (AMD EPYC, Intel Xeon).", "r²SCAN relaxation of the stack in the DFT code, 10 runs (371 atoms): 227 to 469 s each on 16 vCPUs (AMD EPYC, Intel Xeon)."]}